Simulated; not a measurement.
{"material": "NiAl(110) on Ti-ended CaTiO₃(010) (orthorhombic perovskite structure)", "family": "metal films on oxides and halides", "design": {"metal": "NiAl(110)", "substrate": "CaTiO3(010):Ti"}, "interface": "NiAl(110) on Ti-ended CaTiO₃(010) (orthorhombic perovskite structure)", "metal_structure": "caesium chloride", "model": "A clean film on a clean face, at 0 K. It is strained to a common cell with at least six of its atoms to a layer, and never to a smaller one or a multiple of that, even where the two lattices match, so it usually meets the face at many different sites. The work of adhesion is the work to part them, or twice the metal's surface energy if that is less. The contact angle follows from it by the Young–Dupré equation.", "method": "r²SCAN+rVV10 with PAW at 450 eV, in the DFT code. The learned potential PET-MAD searched for the face's reconstruction and the film's placing, and DFT relaxed the lowest that it found, with the ceramic's lower half held and the film's outer layers rigid. There is no dipole correction. Each material's crystal and surface energy, and an insulator's band edges, were calculated once beforehand, and aren't among this design's timed runs.", "check_against_measurements": {"summary": "The work of adhesion was compared with published wetting, mostly read at second hand (Harding 1970, Ogino 1973, Li 1992, Gladkikh 2015, and others). Nearly all is of liquid drops, whose works were divided by 0.78, the median ratio of the liquids' measured tensions to the calculated surface energies. On 46 pairs, changes were 0.73 J/m² off, against 0.84 for predicting none, but changes of substrate alone were no better than predicting none, and Fe, Co and Ni on silica came out about 1 J/m² too low. So the least change is supported only for a change of metal. A single contact angle, fitted to all pairs, does better, at 0.60. Pairs that reacted in the laboratory were left out, though some are allowed here, such as Ti on MgO. The angle was not scored, and the height and the barrier are unchecked. Three pairs that were found later, on Y₂O₃ and BaTiO₃, were missed by 0.4 to 0.6 J/m², and leave those figures nearly as they are. Only 16 of the listed crystals were compared, so the rest are unchecked, as are films of Sb, Bi and compounds.", "properties": {"work of adhesion": {"bar": "missed, with an error in a change of 0.73 J/m² where at most 0.45 was allowed, and 73% of signs right where 80% were needed", "least_change_taken_as_resolved": "0.8 J/m²"}}, "failed": {"a work of adhesion's change between two substrates": "an error in a change of 0.68 J/m², against a bar of 0.45 and 0.60 for predicting no change"}}, "known_limit": "The work to part is the strained film's, while the metal's surface energy is the unstrained one. The contact angle, the cap on the work of adhesion and any interface energy therefore mix the two, and may be biased where the strain changes the film's area by over 5%, as it does in this cell. The size of that bias wasn't calculated.", "warnings": ["This face's ending names its highest atoms, or an ionic crystal's highest cation, which needn't make up its whole outer plane.", "A barrier below about 1 eV may be no barrier at all, since r²SCAN's Fermi level stops near its own conduction edge, which lies up to 0.8 eV below HSE06's.", "There is no Hubbard U, and no spin unless the metal is a magnet, so electrons that pass to the oxide's cations are poorly described.", "The film is perfectly ordered, and none of its elements is let gather at a face. Its contact angle is only formal."], "work_of_adhesion_J_per_m2": 1.22, "work_to_part_J_per_m2": 1.22, "work_to_part_before_sides_relax_J_per_m2": 2.14, "work_to_part_by_PET_MAD_J_per_m2": 0.74, "given_back_as_sides_relax_J_per_m2": {"film": 0.29, "ceramic": 0.63}, "contact_angle_degrees": 113, "metal_surface_energy_J_per_m2": 2.0, "ceramic_surface_energy_mean_of_both_faces_J_per_m2": 1.47, "first_layer_above_highest_ceramic_atom_angstrom": 2.14, "first_layer_to_nearest_ceramic_atom": {"Al–Ca": {"least_angstrom": 4.07, "mean_angstrom": 4.43, "film_atoms": 8, "film_atoms_near_the_least": 4, "near_means_within_angstrom": 0.35}, "Al–O": {"least_angstrom": 1.85, "mean_angstrom": 2.13, "film_atoms": 8, "film_atoms_near_the_least": 6, "near_means_within_angstrom": 0.35}, "Al–Ti": {"least_angstrom": 2.82, "mean_angstrom": 2.94, "film_atoms": 8, "film_atoms_near_the_least": 8, "near_means_within_angstrom": 0.35}, "Ni–Ca": {"least_angstrom": 4.59, "mean_angstrom": 4.88, "film_atoms": 8, "film_atoms_near_the_least": 4, "near_means_within_angstrom": 0.35}, "Ni–O": {"least_angstrom": 3.06, "mean_angstrom": 3.2, "film_atoms": 8, "film_atoms_near_the_least": 8, "near_means_within_angstrom": 0.35}, "Ni–Ti": {"least_angstrom": 2.66, "mean_angstrom": 3.16, "film_atoms": 8, "film_atoms_near_the_least": 4, "near_means_within_angstrom": 0.35}}, "in_the_top_angstrom_of_a_cell_of_the_bare_face": "4 O and 2 Ti", "area_angstrom2": 87.2, "film_principal_strains": [-0.0069, -0.049], "angle_as_laid_between_film_shortest_in_plane_bond_and_face_shortest_repeat_degrees": 34.1, "k_mesh": [5, 2, 1], "electron_barrier_with_HSE06_edges_eV": 0.44, "ceramic_HSE06_gap_on_its_mesh_eV": 3.94, "barrier_range_over_the_middle_atoms_eV": 0.19, "barrier_definition": "The bulk's HSE06 conduction edge, lined up on the electrostatic potential at the slab's middle atoms, less the slab's r²SCAN+rVV10 Fermi level. The range is the span of those atoms' line-ups. That span is between single sites of a thin, relaxed slab, and isn't the mean's error. In 173 test designs the innermost atoms alone moved the mean by at most about 0.25 eV.", "bulk_HSE06_and_r2SCAN_edges_seconds_on_16_CPUs": 83, "crystals": ["CaTiO₃ is indexed in Pnma, with a = 5.435 Å, b = 7.608 Å, c = 5.350 Å, as DFT relaxed it. It started from the Crystallography Open Database's entry 1567488, which PET-MAD relaxed first.", "NiAl is indexed in Pm-3m, with a = 2.857 Å, as DFT relaxed it. It started from the Crystallography Open Database's entry 9008802, which PET-MAD relaxed first."], "structure_relaxed_by_PET_MAD": {"cell_angstrom": [[0.0, 5.435, 0.0], [-16.051, 0.0, 0.0], [0.0, 0.0, 33.118]], "elements": ["Ca", "Ca", "Ca", "Ca", "Ca", "Ca", "O", "O", "O", "O", "O", "O", "O", "O", "O", "O", "O", "O", "Ti", "Ti", "Ti", "Ti", "Ti", "Ti", "O", "O", "O", "O", "O", "O", "Ca", "Ca", "Ca", "Ca", "Ca", "Ca", "O", "O", "O", "O", "O", "O", "O", "O", "O", "O", "O", "O", "Ti", "Ti", "Ti", "Ti", "Ti", "Ti", "O", "O", "O", "O", "O", "O", "Ca", "Ca", "Ca", "Ca", "Ca", "Ca", "O", "O", "O", "O", "O", "O", "O", "O", "O", "O", "O", "O", "Ti", "Ti", "Ti", "Ti", "Ti", "Ti", "O", "O", "O", "O", "O", "O", "Ca", "Ca", "Ca", "Ca", "Ca", "Ca", "O", "O", "O", "O", "O", "O", "O", "O", "O", "O", "O", "O", "Ti", "Ti", "Ti", "Ti", "Ti", "Ti", "O", "O", "O", "O", "O", "O", "Al", "Al", "Al", "Al", "Al", "Al", "Al", "Al", "Ni", "Ni", "Ni", "Ni", "Ni", "Ni", "Ni", "Ni", "Al", "Al", "Al", "Al", "Al", "Al", "Al", "Al", "Ni", "Ni", "Ni", "Ni", "Ni", "Ni", "Ni", "Ni", "Al", "Al", "Al", "Al", "Al", "Al", "Al", "Al", "Ni", "Ni", "Ni", "Ni", "Ni", "Ni", "Ni", "Ni", "Al", "Al", "Al", "Al", "Al", "Al", "Al", "Al", "Ni", "Ni", "Ni", "Ni", "Ni", "Ni", "Ni", "Ni"], "positions_angstrom": [[-7.94, 0.269, 5.69], [-2.589, 0.269, 5.69], [-13.29, 0.269, 5.69], [-10.785, 2.986, 5.691], [-5.434, 2.986, 5.691], [-0.084, 2.986, 5.691], [-7.679, 2.584, 5.5], [-2.329, 2.584, 5.5], [-13.03, 2.584, 5.5], [-5.696, 5.302, 5.5], [-0.345, 5.302, 5.5], [-11.046, 5.302, 5.5], [-9.102, 4.331, 7.121], [-3.752, 4.331, 7.121], [-14.452, 4.331, 7.121], [-9.622, 1.613, 7.121], [-4.272, 1.613, 7.121], [-14.973, 1.613, 7.121], [-8.026, 2.772, 7.351], [-2.675, 2.772, 7.351], [-13.376, 2.772, 7.351], [-10.699, 0.054, 7.351], [-5.349, 0.054, 7.351], [-16.05, 0.054, 7.351], [-6.944, 1.084, 7.67], [-1.594, 1.084, 7.67], [-12.295, 1.084, 7.67], [-6.43, 3.801, 7.67], [-1.079, 3.801, 7.67], [-11.78, 3.801, 7.67], [-7.991, 5.206, 9.345], [-2.64, 5.206, 9.345], [-13.341, 5.206, 9.345], [-5.385, 2.488, 9.345], [-0.034, 2.488, 9.345], [-10.735, 2.488, 9.345], [-8.423, 2.814, 9.313], [-3.073, 2.814, 9.313], [-13.774, 2.814, 9.313], [-10.303, 0.097, 9.313], [-4.952, 0.097, 9.313], [-15.653, 0.097, 9.313], [-6.469, 3.857, 10.911], [-1.118, 3.857, 10.911], [-11.819, 3.857, 10.911], [-6.907, 1.139, 10.911], [-1.557, 1.139, 10.911], [-12.258, 1.139, 10.911], [-10.696, 5.419, 11.201], [-5.346, 5.419, 11.201], [-16.047, 5.419, 11.201], [-8.031, 2.702, 11.201], [-2.68, 2.702, 11.201], [-13.381, 2.702, 11.201], [-9.584, 1.579, 11.523], [-4.233, 1.579, 11.523], [-14.934, 1.579, 11.523], [-9.143, 4.296, 11.523], [-3.793, 4.296, 11.523], [-14.494, 4.296, 11.523], [-8.089, 0.224, 13.134], [-2.727, 0.211, 13.118], [-13.418, 0.21, 13.107], [-10.65, 2.928, 13.119], [-5.29, 2.941, 13.134], [-16.012, 2.926, 13.108], [-7.587, 2.6, 13.189], [-2.287, 2.614, 13.144], [-12.957, 2.607, 13.143], [-5.789, 5.319, 13.191], [-0.418, 5.324, 13.144], [-11.088, 5.333, 13.145], [-9.139, 4.256, 14.767], [-3.806, 4.302, 14.749], [-14.501, 4.286, 14.727], [-9.564, 1.585, 14.749], [-4.23, 1.538, 14.768], [-14.919, 1.568, 14.725], [-7.993, 2.74, 15.043], [-2.695, 2.719, 14.99], [-13.374, 2.702, 15.004], [-10.694, 0.001, 14.993], [-5.395, 0.018, 15.048], [-0.015, -0.019, 15.008], [-6.907, 1.125, 15.457], [-1.547, 1.165, 15.344], [-12.232, 1.154, 15.35], [-6.463, 3.841, 15.453], [-1.137, 3.872, 15.35], [-11.822, 3.882, 15.343], [-7.826, 5.237, 17.208], [-2.646, 5.204, 16.856], [-13.369, 5.165, 16.884], [-5.548, 2.516, 17.203], [-0.008, 2.447, 16.885], [-10.735, 2.483, 16.856], [-8.335, 2.779, 17.12], [-3.194, 2.883, 16.91], [-13.83, 2.838, 16.951], [-10.178, 0.163, 16.911], [-5.046, 0.056, 17.12], [-15.597, 0.12, 16.952], [-6.446, 4.144, 19.08], [-1.108, 3.883, 18.335], [-11.877, 3.908, 18.358], [-6.93, 1.428, 19.075], [-1.497, 1.191, 18.358], [-12.267, 1.164, 18.336], [-10.768, 5.303, 18.631], [-4.975, 5.403, 19.044], [-16.095, 5.274, 18.791], [-8.401, 2.688, 19.038], [-2.608, 2.585, 18.632], [-13.333, 2.556, 18.793], [-9.941, 1.687, 19.237], [-4.186, 1.703, 19.026], [-14.907, 1.621, 19.23], [-9.187, 4.423, 19.036], [-3.433, 4.401, 19.24], [-14.517, 4.338, 19.23], [-18.747, 7.029, 21.543], [-14.813, 7.029, 21.095], [-10.578, 7.1, 21.037], [-22.75, 6.956, 20.969], [-18.844, 9.817, 21.039], [-14.614, 9.746, 21.095], [-10.678, 9.747, 21.542], [-22.728, 9.673, 20.974], [-20.776, 8.348, 21.661], [-16.824, 8.457, 21.543], [-12.658, 8.316, 21.533], [-8.583, 8.378, 21.674], [-20.843, 5.661, 21.673], [-16.766, 5.599, 21.536], [-12.601, 5.742, 21.539], [-8.65, 5.633, 21.662], [-20.732, 7.018, 23.606], [-16.72, 7.026, 23.51], [-12.713, 7.021, 23.555], [-8.68, 7.004, 23.582], [-20.744, 9.721, 23.58], [-16.71, 9.738, 23.556], [-12.703, 9.744, 23.508], [-8.692, 9.736, 23.606], [-18.734, 8.399, 23.562], [-14.715, 8.385, 23.371], [-10.687, 8.348, 23.52], [-22.738, 8.371, 23.49], [-18.737, 5.63, 23.518], [-14.707, 5.668, 23.369], [-10.689, 5.681, 23.562], [-22.737, 5.654, 23.491], [-18.724, 7.016, 25.598], [-14.711, 7.016, 25.598], [-10.698, 7.016, 25.598], [-22.737, 7.016, 25.598], [-18.724, 9.734, 25.598], [-14.711, 9.734, 25.598], [-10.698, 9.734, 25.598], [-22.737, 9.734, 25.598], [-20.73, 8.375, 25.598], [-16.718, 8.375, 25.598], [-12.705, 8.375, 25.598], [-8.692, 8.375, 25.598], [-20.73, 5.657, 25.598], [-16.718, 5.657, 25.598], [-12.705, 5.657, 25.598], [-8.692, 5.657, 25.598], [-20.73, 7.016, 27.618], [-16.718, 7.016, 27.618], [-12.705, 7.016, 27.618], [-8.692, 7.016, 27.618], [-20.73, 9.734, 27.618], [-16.718, 9.734, 27.618], [-12.705, 9.734, 27.618], [-8.692, 9.734, 27.618], [-18.724, 8.375, 27.618], [-14.711, 8.375, 27.618], [-10.698, 8.375, 27.618], [-22.737, 8.375, 27.618], [-18.724, 5.657, 27.618], [-14.711, 5.657, 27.618], [-10.698, 5.657, 27.618], [-22.737, 5.657, 27.618]]}, "structure_relaxed_by_DFT": {"cell_angstrom": [[0.0, 5.435, 0.0], [-16.051, 0.0, 0.0], [0.0, 0.0, 33.118]], "elements": ["Ca", "Ca", "Ca", "Ca", "Ca", "Ca", "O", "O", "O", "O", "O", "O", "O", "O", "O", "O", "O", "O", "Ti", "Ti", "Ti", "Ti", "Ti", "Ti", "O", "O", "O", "O", "O", "O", "Ca", "Ca", "Ca", "Ca", "Ca", "Ca", "O", "O", "O", "O", "O", "O", "O", "O", "O", "O", "O", "O", "Ti", "Ti", "Ti", "Ti", "Ti", "Ti", "O", "O", "O", "O", "O", "O", "Ca", "Ca", "Ca", "Ca", "Ca", "Ca", "O", "O", "O", "O", "O", "O", "O", "O", "O", "O", "O", "O", "Ti", "Ti", "Ti", "Ti", "Ti", "Ti", "O", "O", "O", "O", "O", "O", "Ca", "Ca", "Ca", "Ca", "Ca", "Ca", "O", "O", "O", "O", "O", "O", "O", "O", "O", "O", "O", "O", "Ti", "Ti", "Ti", "Ti", "Ti", "Ti", "O", "O", "O", "O", "O", "O", "Al", "Al", "Al", "Al", "Al", "Al", "Al", "Al", "Ni", "Ni", "Ni", "Ni", "Ni", "Ni", "Ni", "Ni", "Al", "Al", "Al", "Al", "Al", "Al", "Al", "Al", "Ni", "Ni", "Ni", "Ni", "Ni", "Ni", "Ni", "Ni", "Al", "Al", "Al", "Al", "Al", "Al", "Al", "Al", "Ni", "Ni", "Ni", "Ni", "Ni", "Ni", "Ni", "Ni", "Al", "Al", "Al", "Al", "Al", "Al", "Al", "Al", "Ni", "Ni", "Ni", "Ni", "Ni", "Ni", "Ni", "Ni"], "positions_angstrom": [[-7.94, 0.269, 5.69], [-2.589, 0.269, 5.69], [-13.29, 0.269, 5.69], [-10.785, 2.986, 5.691], [-5.434, 2.986, 5.691], [-0.084, 2.986, 5.691], [-7.679, 2.584, 5.5], [-2.329, 2.584, 5.5], [-13.03, 2.584, 5.5], [-5.696, 5.302, 5.5], [-0.345, 5.302, 5.5], [-11.046, 5.302, 5.5], [-9.102, 4.331, 7.121], [-3.752, 4.331, 7.121], [-14.452, 4.331, 7.121], [-9.622, 1.613, 7.121], [-4.272, 1.613, 7.121], [-14.973, 1.613, 7.121], [-8.026, 2.772, 7.351], [-2.675, 2.772, 7.351], [-13.376, 2.772, 7.351], [-10.699, 0.054, 7.351], [-5.349, 0.054, 7.351], [-16.05, 0.054, 7.351], [-6.944, 1.084, 7.67], [-1.594, 1.084, 7.67], [-12.295, 1.084, 7.67], [-6.43, 3.801, 7.67], [-1.079, 3.801, 7.67], [-11.78, 3.801, 7.67], [-7.991, 5.206, 9.345], [-2.64, 5.206, 9.345], [-13.341, 5.206, 9.345], [-5.385, 2.488, 9.345], [-0.034, 2.488, 9.345], [-10.735, 2.488, 9.345], [-8.423, 2.814, 9.313], [-3.073, 2.814, 9.313], [-13.774, 2.814, 9.313], [-10.303, 0.097, 9.313], [-4.952, 0.097, 9.313], [-15.653, 0.097, 9.313], [-6.469, 3.857, 10.911], [-1.118, 3.857, 10.911], [-11.819, 3.857, 10.911], [-6.907, 1.139, 10.911], [-1.557, 1.139, 10.911], [-12.258, 1.139, 10.911], [-10.696, 5.419, 11.201], [-5.346, 5.419, 11.201], [-16.047, 5.419, 11.201], [-8.031, 2.702, 11.201], [-2.68, 2.702, 11.201], [-13.381, 2.702, 11.201], [-9.584, 1.579, 11.523], [-4.233, 1.579, 11.523], [-14.934, 1.579, 11.523], [-9.143, 4.296, 11.523], [-3.793, 4.296, 11.523], [-14.494, 4.296, 11.523], [-8.079, 0.231, 13.141], [-2.73, 0.222, 13.12], [-13.416, 0.221, 13.11], [-10.646, 2.94, 13.12], [-5.297, 2.947, 13.142], [-16.01, 2.938, 13.111], [-7.596, 2.612, 13.147], [-2.285, 2.623, 13.122], [-12.953, 2.619, 13.117], [-5.78, 5.329, 13.147], [-0.422, 5.336, 13.117], [-11.088, 5.34, 13.122], [-9.136, 4.264, 14.75], [-3.799, 4.315, 14.722], [-14.503, 4.294, 14.696], [-9.573, 1.6, 14.723], [-4.234, 1.544, 14.747], [-14.922, 1.577, 14.696], [-7.984, 2.734, 15.031], [-2.699, 2.729, 14.985], [-13.369, 2.704, 15.001], [-10.678, 0.011, 14.986], [-5.391, 0.016, 15.03], [-0.007, -0.014, 15.0], [-6.938, 1.093, 15.372], [-1.554, 1.161, 15.326], [-12.239, 1.152, 15.321], [-6.431, 3.81, 15.372], [-1.135, 3.87, 15.322], [-11.817, 3.878, 15.326], [-7.84, 5.254, 17.18], [-2.667, 5.219, 16.851], [-13.365, 5.173, 16.842], [-5.536, 2.537, 17.184], [-0.009, 2.455, 16.841], [-10.703, 2.503, 16.853], [-8.276, 2.763, 17.068], [-3.2, 2.891, 16.881], [-13.843, 2.841, 16.913], [-10.174, 0.176, 16.88], [-5.092, 0.046, 17.069], [-15.58, 0.123, 16.914], [-6.496, 4.115, 19.055], [-1.111, 3.903, 18.281], [-11.913, 3.922, 18.318], [-6.874, 1.397, 19.055], [-1.458, 1.203, 18.318], [-12.26, 1.187, 18.28], [-10.794, 5.329, 18.606], [-5.026, 5.426, 19.008], [-16.091, 5.302, 18.761], [-8.342, 2.71, 19.013], [-2.577, 2.61, 18.605], [-13.331, 2.586, 18.762], [-9.886, 1.663, 19.183], [-4.122, 1.657, 18.97], [-14.876, 1.568, 19.213], [-9.249, 4.375, 18.966], [-3.484, 4.381, 19.184], [-14.546, 4.285, 19.213], [-18.79, 7.019, 21.459], [-14.815, 7.011, 21.062], [-10.517, 7.083, 20.982], [-22.738, 6.945, 20.95], [-18.902, 9.801, 20.982], [-14.604, 9.729, 21.062], [-10.629, 9.735, 21.459], [-22.732, 9.663, 20.95], [-20.814, 8.345, 21.688], [-16.843, 8.46, 21.523], [-12.63, 8.301, 21.512], [-8.546, 8.355, 21.653], [-20.873, 5.638, 21.654], [-16.79, 5.583, 21.512], [-12.576, 5.742, 21.523], [-8.606, 5.627, 21.689], [-20.722, 6.998, 23.585], [-16.715, 7.014, 23.475], [-12.727, 7.015, 23.534], [-8.681, 7.006, 23.571], [-20.739, 9.724, 23.571], [-16.692, 9.732, 23.534], [-12.704, 9.731, 23.476], [-8.697, 9.715, 23.585], [-18.734, 8.395, 23.503], [-14.72, 8.377, 23.252], [-10.698, 8.332, 23.461], [-22.727, 8.363, 23.497], [-18.722, 5.615, 23.462], [-14.699, 5.659, 23.251], [-10.686, 5.678, 23.503], [-22.744, 5.646, 23.497], [-18.723, 7.008, 25.568], [-14.711, 7.008, 25.568], [-10.698, 7.008, 25.568], [-22.736, 7.008, 25.568], [-18.723, 9.726, 25.568], [-14.711, 9.726, 25.568], [-10.698, 9.726, 25.568], [-22.736, 9.726, 25.568], [-20.73, 8.367, 25.568], [-16.717, 8.367, 25.568], [-12.704, 8.367, 25.568], [-8.691, 8.367, 25.568], [-20.73, 5.65, 25.568], [-16.717, 5.65, 25.568], [-12.704, 5.65, 25.568], [-8.691, 5.65, 25.568], [-20.73, 7.008, 27.588], [-16.717, 7.008, 27.588], [-12.704, 7.008, 27.588], [-8.691, 7.008, 27.588], [-20.73, 9.726, 27.588], [-16.717, 9.726, 27.588], [-12.704, 9.726, 27.588], [-8.691, 9.726, 27.588], [-18.723, 8.367, 27.588], [-14.711, 8.367, 27.588], [-10.698, 8.367, 27.588], [-22.736, 8.367, 27.588], [-18.723, 5.65, 27.588], [-14.711, 5.65, 27.588], [-10.698, 5.65, 27.588], [-22.736, 5.65, 27.588]]}, "run_times": ["search of a film's placings with PET-MAD (184 atoms): 137 s on 16 vCPUs (Intel Xeon).", "r²SCAN+rVV10 relaxation of a slab, 5 runs (64 to 184 atoms): 99 to 2,467 s each on 16 vCPUs (AMD EPYC, Intel Xeon).", "r²SCAN+rVV10 levels of a slab (184 atoms): 176 s on 16 vCPUs (AMD EPYC)."]}